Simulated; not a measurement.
{"formula": "Mg2Ir2Si3", "space_group": "C2/m", "property": "relaxed structure and formation energy", "method": {"name": "r²SCAN", "program": "our DFT code", "known_error": "On alloys and other crystals with few anions or none in our tests, it missed measured formation enthalpies by 0.05 eV per atom and volumes by 1.5% on average. Its competing phases and elements may have used any of our builds. Put on one zero, their energies agreed within 0.13 meV per atom in nine of ten, but about one magnetic run in fifty ended in another state."}, "notes": ["A learned potential took the relaxation's first steps, and DFT finished it. No distortion of lower symmetry was looked for, except any that an order of spins or orbitals brings, so the crystal may be unstable against one.", "The values with spin–orbit coupling rest on a further run, with no atom moved. All the others leave it out. In our tests on six compounds, our DFT code and VASP differed by 0.01 eV per atom on average in the coupling's effect on the formation energy.", "The hull is built from a list of measured and predicted phases of these elements, in the same method. Most of those were relaxed by a learned potential and then loosely by DFT, which in a few left the potential's cell as it was.", "In our tests the cohesive energies of 22 transition metals missed by 0.4 eV per atom on average, and a compound carries its elements' errors in proportion.", "The states at the Fermi level are averaged over about 0.1 eV.", "A label such as Si1 counts that element's sites, in the structure's order.", "The formation energy is relative to hcp Mg, fcc Ir and diamond Si.", "Our list of phases has no other structure of this formula, so none was compared."], "structure": {"cell": {"a": 9.3, "b": 3.864, "c": 6.638, "beta": 114.01}, "sites": [["Mg", "4i", 0.3379, 0, 0.1983], ["Ir", "4i", 0.3712, 0, 0.7808], ["Si", "2a", 0, 0, 0], ["Si", "4i", 0.1257, 0, 0.4573]], "relaxed_in": "r²SCAN", "before_relaxation": {"source": "a calculated one from the Alexandria database", "space_group": "C2/m", "cell": {"a": 9.326, "b": 3.915, "c": 6.636, "beta": 113.57}, "sites": [["Mg", "4i", 0.3364, 0, 0.1991], ["Ir", "4i", 0.372, 0, 0.7794], ["Si", "2a", 0, 0, 0], ["Si", "4i", 0.1254, 0, 0.4571]]}}, "values": {"formation_energy_eV_per_atom": -0.583, "energy_above_hull_meV_per_atom": 66, "cohesive_energy_eV_per_atom": 5.11, "band_gap_eV": 0.0, "states_at_fermi_level_per_eV_per_atom": 0.24, "unenhanced_sommerfeld_coefficient_mJ_per_K2_per_mol_of_atoms": 0.56, "density_g_per_cm3": 7.89, "volume_Å3_per_atom": 15.56, "magnetic_order": "none", "formation_energy_with_spin_orbit_eV_per_atom": -0.57, "band_gap_with_spin_orbit_eV": 0.0, "states_at_fermi_level_with_spin_orbit_per_eV_per_atom": 0.24, "dimensions_of_bonding": 3, "is_polar": false, "nearest_neighbours_Å": {"Ir–Si": 2.42, "Mg–Ir": 2.65}, "neighbours": {"Mg": "4 Ir (1 at 2.65, 2 at 2.78 and 1 at 2.91 Å), 8 Si at 2.87 to 3.18 Å and 2 Mg at 3.14 Å", "Ir": "5 Si (3 at 2.42 and 2 at 2.50 Å), 4 Mg (1 at 2.65, 2 at 2.78 and 1 at 2.91 Å) and 1 Ir at 2.92 Å", "Si1": "4 Ir at 2.42 Å, 2 Si at 2.77 Å and 6 Mg (2 at 2.87 and 4 at 3.06 Å)", "Si2": "3 Ir (1 at 2.42 and 2 at 2.50 Å), 4 Si (1 at 2.62, 1 at 2.77 and 2 at 2.89 Å) and 5 Mg (2 at 2.91, 1 at 3.10 and 2 at 3.18 Å)"}, "lowest_mixture_of_other_formulas": [{"formula": "MgIrSi", "space_group": "Pnma", "share_of_atoms": 0.857, "formation_energy_eV_per_atom": -0.757, "structure_is_from": "OQMD"}, {"formula": "Si", "share_of_atoms": 0.143}], "energy_above_that_mixture_meV_per_atom": 66}, "notes_on_the_results": {"notes": ["The relaxed crystal is itself among the listed phases, one from Alexandria.", "No moments survive from a start with parallel spins.", "Its electrons could fill whole bands, but these overlap the next by at least 1.92 eV."]}, "run_times": {"relaxation_and_ground_state": ["The learned potential PET-MAD, first guess at the structure, which DFT may not use (7 atoms): 13 s on 4 vCPUs (AMD EPYC).", "Our DFT code, r²SCAN single point, 3 runs (7 atoms): from 8 s (288 k-points, light settings) to 12 s (288 k-points, spin-polarised, light settings) on 4 vCPUs (AMD EPYC), summing to 29 s.", "Our DFT code, r²SCAN single point (7 atoms, 864 k-points): 7 s on 16 vCPUs (AMD EPYC).", "Our DFT code, r²SCAN relaxation, 2 runs (7 atoms): 9 s (400 k-points, 6 steps) and 14 s (864 k-points, 7 steps) on 16 vCPUs (AMD EPYC).", "Our DFT code, r²SCAN single point with band energies (7 atoms, 400 k-points, bands at 514 k-points): 5 s on 16 vCPUs (AMD EPYC).", "Our DFT code, r²SCAN single point with density of states (7 atoms, 240 k-points, 1,920-point k-mesh for the density of states): 7 s on 16 vCPUs (AMD EPYC).", "Our DFT code, r²SCAN+SOC single point with density of states (7 atoms, 240 k-points, 1,920-point k-mesh for the density of states): 29 s on 16 vCPUs (AMD EPYC).", "Together these used 22 vCPU-minutes."]}}